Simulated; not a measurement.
{"formula": "Ti2Ta2C3", "space_group": "C2/m", "property": "optical response and colour of a metal", "method": {"name": "r²SCAN", "program": "dft", "known_error": "In our tests on 21 metals, its reflectance near 633 nm missed the measured one by 4 percentage points in the median, but by 19 to 28 in copper, TiN and AuAl₂, and in an earlier test by 38 in VN."}, "notes": ["The spectrum is that of independent particles, without local fields or spin–orbit coupling. The free electrons' damping isn't calculated, but taken as 0.1 eV. The transitions between bands are smeared by 0.1 eV, and their lifetimes, which would smooth peaks and dips, are left out.", "A reflectance is a flat surface's at normal incidence, and the colour is that of its mirror reflection in daylight. They and ε are means over polarisations. The film is free-standing and has that mean ε, and the sunlight is AM1.5G. The sphere is far smaller than the wavelength, and a value for a range is a mean over photon energy.", "The lowest plasmon is taken as the first energy at which ε₁ rises through zero with an ε₂ under 2, or under 5 if that zero is sharp. The strongest peak of energy loss can lie far higher. Over 8 eV ε₁ often grazes zero, so the plasmon can be many eV wide, and another zero could have counted. Its energy hasn't been tested against measurement."], "values": {"unscreened_plasma_energy_of_free_electrons_eV": 2.98, "least_unscreened_plasma_energy_over_polarisations_eV": 2.81, "polarisation_of_plasmon_and_onset": "in the direction in which the crystal conducts best", "lowest_plasmon_eV": 22.61, "interband_onset_eV": null, "reflectance_percent": {"450 nm": 46, "550 nm": 49, "633 nm": 50, "650 nm": 50}, "permittivity_at_633_nm": {"ε1": 2.9, "ε2": 18}, "interband_ε2": {"0.5 eV": 61, "0.75 eV": 46, "1 eV": 34, "1.25 eV": 27, "1.5 eV": 23, "2 eV": 17, "3 eV": 13, "5 eV": 10}, "colour_CIELAB": {"L*": 75, "a*": -1, "b*": 3, "C*": 3}, "sunlight_absorbed_by_an_opaque_piece_percent": 46, "daylight_through_a_10_nm_film_percent": 25, "width_of_hyperbolic_range_eV": 0.0, "absorption_of_a_small_sphere_in_water_um2_per_um3": {"400 to 700 nm": 15, "700 to 1350 nm": 5.5}, "mean_interband_ε2_from_800_to_2500_nm": 37}, "structure": {"cell": {"a": 10.37, "b": 3.117, "c": 5.326, "beta": 101.69}, "sites": [["Ti", "4i", 0.1375, 0, 0.3663], ["Ta", "4i", 0.377, 0, 0.1182], ["C", "2a", 0, 0, 0], ["C", "4i", 0.2496, 0, 0.7477]], "relaxed_in": "r²SCAN", "starting_structure": "a calculated one from the Alexandria database"}, "ground_state": {"method": "r²SCAN", "program": "dft", "energy_above_hull_meV_per_atom": 21, "magnetic_order": "none"}, "notes_on_the_results": {"notes": ["The free electrons' plasma energy is 2.98 eV (3.2 along b, 2.9 at 16° from a and 2.8 at 28° from c). The plasmon is given for light polarised in the direction in which the crystal conducts best. That polarisation's ε₁ first rises through zero at 1.09 eV, but with an ε₂ of 28 that is too damped to count as a plasmon. The lowest zero that is sharp, or has little loss, is the plasmon at 22.61 eV.", "For light polarised in the direction in which the crystal conducts best, the ε₂ of the transitions between bands is already over 1 at 0.3 eV, the lowest energy that is looked at, so no onset is given. A clear window, in which it stays under 1 just above the plasmon, is looked for only where the plasmon lies under 5 eV.", "At 633 nm, by axis, ε is −0.16 + 20i at 33° from c, 2.2 + 18i at 21° from a and 6.7 + 16i along b. Depending on the polarisation, the reflectance runs from 46 to 54%, a contrast of 8 points.", "The absorption of a small sphere of it in water has no strong, clear peak between 0.5 and 5 eV, but rises to 47 μm² per μm³ by 5 eV. The sphere's plasmon needs ε₁ near −3.5 and a small ε₂.", "From 4.94 eV to 6.66 eV, ε₁ is negative for one polarisation and positive for another, and that is the widest of several such stretches. But to count as hyperbolic it has to be larger in size than ε₂ in both, and no such range is 0.05 eV wide. Within that stretch it comes nearest at 5.57 eV, where ε is −0.93 + 9.8i nearly perpendicular to the ab plane and 0.87 + 9.2i along b."]}, "run_times": {"this_property": ["r²SCAN single point with independent-particle optics (7 atoms, 768 k-points, 48 empty bands): 11 min on 4 vCPUs (AMD EPYC)."]}}